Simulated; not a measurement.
{"formula": "MgMo2O5", "space_group": "Cmcm", "property": "dielectric response", "method": {"name": "r²SCAN+U (U = 2.7 eV on Mo) finite displacements for the vibrations and the Born charges, by forces and Berry phases, and HSE06 perturbation theory for the electronic permittivity, at 0 K, in its magnetic order and averaged over that order's domains", "program": "dft", "known_error": "In our tests of this method on magnetic insulators in which HSE06 gave a value, most of them with a U, the electronic permittivity was typically 5% from the measured one (12 crystals, whose mean errors reached 10%), and the static one typically 7% (15, many measured at room temperature, whose mean errors reached 21%), but no tested crystal had a moment on a 4d or 5d metal."}, "notes": ["Perturbation theory here doesn't take r²SCAN with spin, so the electronic permittivity is HSE06's, on the same structure.", "The indices and the reflectance, at normal incidence, hold well below the gap and above the vibrations, and the polarisability is by Clausius and Mossotti's relation. A single permittivity is a mean over directions, and the single index and the reflectance follow from the mean electronic permittivity. The principal indices are listed lowest first, and the birefringence is their spread.", "Tensors have x along a and y in the plane of a and b, and a Born tensor is that of the atom at its site's listed position, with a row for each direction of the field. An element's sites are numbered in the structure's order.", "The listed frequencies are harmonic, at Γ and transverse, with each degenerate set given once. Stability away from Γ wasn't calculated.", "The remaining notes are on the crystal's structure and ground state.", "The gap in r²SCAN+U may be too narrow, but a U on Mo or W can also open a gap in a crystal that is really a metal.", "r²SCAN+U can choose the wrong magnetic order, or give one to a crystal that really has none."], "caution": "The crystal's structure or ground state is in some doubt; see the notes after the results.", "values": {"static_permittivity": 12.5, "electronic_permittivity": 4.76, "ionic_permittivity": 7.73, "refractive_index": 2.18, "principal_refractive_indices": [2.025, 2.218, 2.295], "birefringence": 0.27, "reflectance_below_the_gap": 0.138, "electronic_polarisability_Å3_per_formula_unit": 13.4, "static_permittivity_tensor": [[15.0, 0, 0], [0, 11.2, 0], [0, 0, 11.3]], "electronic_permittivity_tensor": [[5.27, 0, 0], [0, 4.92, 0], [0, 0, 4.1]], "born_charges_e": [{"site": "Mg", "mean": 2.32, "tensor": [[1.87, 0, 0], [0, 2.56, 0], [0, 0, 2.54]]}, {"site": "Mo", "mean": 4.66, "tensor": [[5.72, 0, 0], [0, 4.67, -0.01], [0, 0.44, 3.58]]}, {"site": "O1", "mean": -2.25, "tensor": [[-1.48, 0, 0], [0, -1.73, 0], [0, 0, -3.54]]}, {"site": "O2", "mean": -1.98, "tensor": [[-0.96, 0, 0], [0, -3.05, -0.16], [0, 0.04, -1.93]]}, {"site": "O3", "mean": -2.71, "tensor": [[-4.95, 0, 0], [0, -2.03, -0.57], [0, -0.32, -1.15]]}], "infrared_active_frequencies_cm-1": [83, 157, 227, 245, 264, 287, 348, 355, 378, 383, 422, 424, 461, 527, 533, 562, 723, 749], "permittivity_that_each_adds": [0.29, 0.0, 0.64, 0.11, 0.72, 0.22, 0.04, 0.02, 0.0, 0.89, 0.64, 1.21, 0.91, 1.59, 0.12, 0.01, 0.03, 0.28], "other_optical_frequencies_cm-1": [94, 135, 148, 161, 177, 199, 206, 212, 213, 262, 265, 276, 305, 335, 383, 406, 439, 442, 452, 465, 495, 520, 620, 644, 646, 738, 750], "highest_polar_longitudinal_frequency_cm-1": 837}, "structure": {"cell": {"a": 3.812, "b": 10.216, "c": 10.335}, "sites": [["Mg", "4c", 0, 0.1883, 0.25], ["Mo", "8f", 0, 0.1332, 0.5689], ["O", "4c", 0, 0.7693, 0.25], ["O", "8f", 0, 0.0448, 0.1152], ["O", "8f", 0, 0.3113, 0.0607]], "relaxed_in": "r²SCAN+U (U = 2.7 eV on Mo)", "starting_structure": "a calculated one from the Alexandria database"}, "ground_state": {"method": "r²SCAN+U", "program": "dft", "energy_above_hull_meV_per_atom": 95, "magnetic_order": "antiferromagnetic"}, "notes_on_the_results": {"notes": ["Of the 7.73 that the ions add to the mean permittivity, 1.59 comes from the vibration at 527 cm⁻¹ (kinetic energy 92% O), 1.21 from that at 424 cm⁻¹ (84% O and 13% Mo) and 0.91 from that at 461 cm⁻¹ (77% O and 19% Mg). The lowest vibration that adds 0.1 or more is at 83 cm⁻¹ (69% Mo and 29% O), and adds 0.29. The polar vibrations' mean frequency, weighted by what each adds and taken over inverse squares, is 281 cm⁻¹.", "The lowest optical vibration's kinetic energy is 69% Mo and 29% O, and the highest one's 94% O.", "The structure's symmetry forbids piezoelectricity.", "For comparison, the crystal was relaxed again and calculated wholly in PBEsol, with a U of 4.38 eV on Mo. Its volume there is 0.5% smaller. Its gap on the k-mesh is then 1.73 eV. That gives a mean electronic permittivity of 5.00 and a static one of 12.8, with the lowest vibration at 83 cm⁻¹. That relaxation, and any run in PBEsol with phonons or Berry phases, count in this record's times, but not in its values.", "The remaining notes are on the crystal's structure and ground state.", "A U works against bonds between atoms of Mo or W, and favours moments in their place. In this crystal, atoms of Mo or W have moments, and their polyhedra share edges or faces. Not all such neighbours really bond. But if these do, their moments, their couplings and the gap may be false, and a form with shorter bonds may be more stable. An oxide may also seem much more stable than it is: of 36 with such moments, the U lowered the energy above the hull in 28, and by over 100 meV per atom in 11."]}, "run_times": {"this_property": ["r²SCAN+U finite-difference Γ-point phonons with their ground state (32 atoms, 40 k-points, spin-polarised): 63 min on 16 vCPUs (AMD EPYC).", "r²SCAN+U single point with Berry-phase polarisation, 27 runs (32 atoms, 72 k-points, spin-polarised): 2.3 to 5.6 min each on 16 vCPUs (AMD EPYC), summing to 1.9 h.", "HSE06 single point (32 atoms, 12 k-points, spin-polarised): 6.6 min on 16 vCPUs (AMD EPYC).", "HSE06 DFPT permittivity and Born charges with their ground state (32 atoms, 12 k-points, spin-polarised): 54 min on 32 vCPUs (AMD EPYC).", "PBEsol+U single point, 3 runs (32 atoms, spin-polarised): from 11 s (36 k-points) to 25 s (108 k-points) on 16 vCPUs (AMD EPYC), summing to 55 s.", "PBEsol+U search for the lowest filling of the orbitals (32 atoms, 6 k-points, spin-polarised, light settings): 79 s on 4 vCPUs (AMD EPYC).", "PBEsol+U relaxation (32 atoms, 36 k-points, spin-polarised, 7 steps): 23 s on 16 vCPUs (AMD EPYC).", "PBEsol+U single point with band energies, 3 runs (32 atoms, 108 k-points, spin-polarised): from 21 s (bands at 10 k-points) to 39 s (bands at 77 k-points) on 16 vCPUs (AMD EPYC), summing to 89 s.", "PBEsol+U DFPT Γ-point phonons, permittivity and Born charges with their ground state (32 atoms, 40 k-points, 48-point k-mesh for the field's response in a reduced basis, spin-polarised): 52 min on 16 vCPUs (AMD EPYC).", "Together these used 92 vCPU-hours."]}}